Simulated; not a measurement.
{"formula": "Cu2Te2O5Cl2", "space_group": "P-4", "property": "surface energy and band edges", "of": {"face": "(1 0 0)", "termination": "half a plane of O, with Cl at 0.74 Å beneath it as cut"}, "method": {"name": "r²SCAN on a slab, with HSE06 for the band edges that are marked so", "program": "dft", "known_error": "Magnets with a gap are untested, and on ten faces of other crystals ionisation energies were on average 0.8 eV too low in r²SCAN and 0.4 eV off in HSE06, and up to 1.7 and 1.1 too low."}, "notes": ["The slab was started in the crystal's magnetic order, and no other was tried at the face.", "The band edges are the crystal's own, and leave out the face's states in the gap.", "The moments are sizes, for each element's outermost atoms, however deep those lie. Each is within a sphere whose radius is about 0.4 of its atom's shortest bond, so a change in that bond at the face changes the value by that alone.", "The cut leaves half of one plane on each side, and a face that ends in a whole plane can have very different values.", "The cut breaks 2.1 Te–O (1.94 Å) bonds per nm², for the two new faces together.", "The slab's atoms weren't shaken in DFT, so any distortion that orders the orbitals at the face may have been missed. In our tests with a U on six faces whose ions have a choice of orbitals, shaking lowered two surface energies, by 12 and 23%.", "The slab is bare and stoichiometric. A learned potential (PET-OMat) chose its cut and starting positions, from which r²SCAN relaxed it, with its middle held. A reconstruction may have been missed.", "The values leave out spin–orbit coupling.", "The remaining notes are on the crystal's structure and ground state.", "r²SCAN can choose the wrong magnetic order, or give one to a crystal that really has none."], "caution": "The crystal's structure or ground state is in some doubt; see the notes after the results.", "values": {"surface_energy_J_per_m2": 0.35, "ionisation_energy_eV": 7.26, "electron_affinity_eV": 5.74, "ionisation_energy_hse06_eV": 8.17, "electron_affinity_hse06_eV": 4.75, "gap_at_face_eV": 1.01, "filled_surface_states_above_valence_top_eV": 0.17, "empty_surface_states_below_conduction_bottom_eV": 0.34, "tensile_surface_stress_averaged_over_directions_N_per_m": 0.2, "outer_atoms_move_out_from_slab_middle_A": {"O": 0.05}, "moment_within_spheres_of_topmost_atoms_μB": {"Cu": 0.64}, "their_moment_within_spheres_in_the_crystal_μB": {"Cu": 0.64}}, "structure": {"cell": {"a": 7.695, "c": 6.322}, "sites": [["Cu", "4h", 0.0419, 0.2286, 0.1543], ["Te", "4h", 0.1454, 0.3256, 0.6391], ["Cl", "4h", 0.2698, 0.4044, 0.1845], ["O", "2g", 0, 0.5, 0.7733], ["O", "4h", 0.0302, 0.7331, 0.4442], ["O", "4h", 0.0799, 0.1678, 0.8579]], "relaxed_in": "r²SCAN", "starting_structure": "a measured one from the Crystallography Open Database", "slab": {"atoms": 132, "thickness_A": 23.1, "surface_cell": {"a": 9.96, "b": 9.96, "gamma": 101.2}}}, "ground_state": {"method": "r²SCAN", "program": "dft", "energy_above_hull_meV_per_atom": 0, "magnetic_order": "antiferromagnetic"}, "notes_on_the_results": {"notes": ["The remaining notes are on the crystal's structure and ground state.", "Without a U, the gap in r²SCAN of a compound with moments on an open d shell can be several times too narrow."]}, "run_times": {"this_property": ["The learned potential PET-OMat, first guess at the structure, which DFT may not use (44 atoms): 11 s on 4 vCPUs (Intel Xeon).", "The learned potential PET-OMat, screening and relaxations of candidate slabs, 4 runs: from 3.0 min (at most 96 atoms, 1 face) to 13 min (at most 192 atoms, 8 faces) on 16 vCPUs, summing to 24 min.", "r²SCAN relaxation in a fixed cell, 6 runs (4 k-points, spin-polarised, cell with vacuum): from 97 s (88 atoms, 6 steps) to 4.2 min (132 atoms, 8 steps) on 16 vCPUs, summing to 17 min.", "r²SCAN single point, 12 runs (spin-polarised): from 13 s (44 atoms, 16 k-points) to 6.2 min (132 atoms, 9 k-points, cell with vacuum) on 16 vCPUs, summing to 18 min.", "r²SCAN single point with band energies, 4 runs (spin-polarised): from 12 s (44 atoms, 16 k-points, bands at 1 k-point) to 8.3 min (132 atoms, 4 k-points, bands at 12 k-points, cell with vacuum) on 16 vCPUs, summing to 19 min.", "HSE06 single point with band energies (44 atoms, 2×2×2 k-mesh, bands at 1 k-point, spin-polarised): 33 s on 32 vCPUs (AMD EPYC).", "HSE06 single point, 3 runs (88 atoms, spin-polarised, cell with vacuum): from 3.8 min (2 k-points) to 14 min (4 k-points) on 16 vCPUs, summing to 26 min.", "Together these used 28 vCPU-hours.", "These runs were for 3 cuts of its faces together."]}}